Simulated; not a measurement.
{"formula": "CaSO4", "space_group": "P6_222", "property": "refractive index and optical absorption", "method": {"name": "r²SCAN by independent particles, moved to HSE06's gap, without excitons, local fields, phonons or spin–orbit coupling", "program": "dft", "known_error": "In our tests on 54 crystals with direct gaps over 1.2 eV, it missed the refractive index measured below the gap by 3% on average, while Abbe numbers were about a quarter too high, and absorption near the edge was often only half the measured."}, "notes": ["The onsets share the error of HSE06's gap. In our tests on 19 crystals other than halides to which it gave over 6 eV, HSE06 missed the measured gap, mostly an edge of absorption, by 0.65 eV on average, and was usually too narrow.", "The remaining notes are on the crystal's structure and ground state.", "A real form can lie above another if it is made at high pressure or temperature. DFT can also misrank two forms, as r²SCAN puts rutile above anatase, and hcp Co above bcc.", "The gap in r²SCAN is typically 20 to 30% too narrow, by our tests."], "values": {"refractive_index_at_long_wavelengths": 1.55, "electronic_permittivity": 2.41, "refractive_index_at_589_nm": 1.56, "refractive_index_at_589_nm_by_polarisation": {"across c": 1.55, "along c": 1.59}, "birefringence_at_long_wavelengths": 0.036, "birefringence_at_589_nm": 0.038, "abbe_number": 77, "onset_of_direct_absorption_at_1_per_μm_eV": 8.51, "onset_above_band_gap_eV": 0.9, "onset_of_direct_absorption_at_10_per_μm_eV": 8.98, "direct_absorption_at_589_nm_per_μm": 0, "efficiency_of_an_ideal_solar_cell_0.5_μm_thick_by_direct_absorption_percent": 0.0}, "measured": ["Measured on CaSO4 (anhydrite, Cmcm): electronic permittivity 2.5 (polycrystal, optical frequencies).", "Measured on CaSO4 (anhydrite, Cmcm): electronic permittivity 2.5 (polycrystal, at optical frequencies).", "Measured: refractive index 1.505 (soluble anhydrite).", "Measured: refractive index 1.505 (γ (soluble anhydrite), hexagonal, at 589 nm, in the basal plane, may retain under 0.05 H2O).", "Measured: refractive index 1.548 (γ, at 589 nm, along c).", "Measured: refractive index 1.505 (at 589 nm, in the basal plane, uniaxial form).", "Measured: refractive index 1.548 (γ (soluble anhydrite), hexagonal, at 589 nm, along c, may retain under 0.05 H2O).", "Measured on CaSO4 (anhydrite, Cmcm): size of the birefringence 0.045 (at 589 nm).", "Measured on CaSO4 (anhydrite, Cmcm): size of the birefringence 0.044 (at 589 nm, gamma minus alpha).", "Measured on CaSO4 (anhydrite, Cmcm): size of the birefringence 0.044 (at 589 nm)."], "structure": {"cell": {"a": 6.987, "c": 6.28}, "sites": [["Ca", "3c", 0.5, 0, 0], ["S", "3d", 0.5, 0, 0.5], ["O", "12k", 0.1363, 0.4472, 0.3082]], "relaxed_in": "r²SCAN", "starting_structure": "a measured one from the Crystallography Open Database"}, "ground_state": {"method": "r²SCAN", "program": "dft", "energy_above_hull_meV_per_atom": 13, "magnetic_order": "none"}, "notes_on_the_results": {"notes": ["Every transition is moved up by 1.06 eV, which makes the least direct gap 7.60 eV, as in HSE06. That is also its band gap.", "The transition across r²SCAN's least direct gap, at Γ, is weak: its Kane energy 2|p|²/m is 0.01 eV, as a mean over polarisations (0.00 across c and 0.04 along c). The first transition at that point whose mean Kane energy is 1 eV or more lies 1.74 eV higher.", "Direct absorption that is under 1 per μm, but can still matter in a thick piece, begins at the least direct gap of 7.60 eV.", "Some polarisation reaches 1 per μm at 8.39 eV, and at 8.57 eV all of them do, a spread of 0.17 eV. By axis, it is first reached at 8.57 eV across c and 8.39 eV along c.", "Up to 15 eV, the mean ε₂, smoothed, has peaks of 2.7 at 10.0 eV and 4.0 at 11.7 eV.", "The remaining notes are on the crystal's structure and ground state.", "The crystal lies 13 meV per atom above another structure of this formula, a measured one (COD 9017811) in space group Cmcm."]}, "run_times": {"this_property": ["HSE06 single point with band energies (18 atoms, 3×3×3 k-mesh, bands at 5 k-points): 25 s on 16 vCPUs (AMD EPYC).", "r²SCAN single point with independent-particle optics, 2 runs (18 atoms, 80 k-points): 15 s (1 k-point for the optics, 57 empty bands) and 4.9 min (79 empty bands) on 4 vCPUs (AMD EPYC).", "Together these used 27 vCPU-minutes."]}}